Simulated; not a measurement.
{"series": "Ions by the loss of OiPr from Ti(OiPr)ₙ, in the gas", "what_changes": "the number of OiPr ligands, n", "about": "These values are gathered from the members' own records, and the series may have further members that aren't given here. A pair of members is compared in the methods that have both. The methods disagree on it if two put it in opposite orders, each by more than any stated margin, and it's otherwise too close to tell if one is within that margin. Signs are counted likewise. A percentage is null where the mean size is within the margin. Agreement between methods doesn't show that they're right.", "quantities": [{"quantity": "the threshold at 0 K of dissociative attachment, with the electron on what is lost, in eV", "methods_and_checks": ["A threshold is the least energy that an electron has to bring for the parts at rest, with no barrier or resonance calculated, and a negative one means that the step gives out energy. Single points in PySCF, in a triple-zeta basis with diffuse functions (quadruple zeta for CCSD(T)), on ωB97X-D3(BJ) structures, with a shared spin–orbit shift and, unless the value is vertical, zero-point energy. A member may never have been made. Each ion has the lowest form that any start reached. Other isomers weren't searched for, and may lie lower. Thresholds of attachment aren't checked against measurements."], "members": [{"member": "e⁻ + Ti(OiPr) → Ti + OiPr⁻", "note": "The methods disagree on the spin of Ti(OiPr): the doublet is lower in ωB97M-V, by up to 0.08 eV. The relaxed Ti(OiPr) is taken as the quartet in every method. The methods disagree on the spin of Ti: the quintet is lower in r²SCAN-D4, by up to 0.37 eV. The relaxed Ti is taken as the triplet in every method.", "ωB97M-V": 2.15, "PBE0-D3(BJ)": 2.58, "r²SCAN-D4": 2.95, "B2GP-PLYP-D3(BJ)": 2.16, "CCSD(T)": 2.18}, {"member": "e⁻ + Ti(OiPr)2 → Ti(OiPr) + OiPr⁻", "note": "The methods disagree on the spin of Ti(OiPr): the doublet is lower in ωB97M-V, by up to 0.08 eV. The relaxed Ti(OiPr) is taken as the quartet in every method.", "ωB97M-V": 3.24, "PBE0-D3(BJ)": 3.22, "r²SCAN-D4": 3.23, "B2GP-PLYP-D3(BJ)": 3.44}, {"member": "e⁻ + Ti(OiPr)3 → Ti(OiPr)2 + OiPr⁻", "ωB97M-V": 2.93, "PBE0-D3(BJ)": 2.93, "r²SCAN-D4": 2.99, "B2GP-PLYP-D3(BJ)": 2.99}, {"member": "e⁻ + Ti(OiPr)4 → Ti(OiPr)3 + OiPr⁻", "ωB97M-V": 2.3, "PBE0-D3(BJ)": 2.37, "r²SCAN-D4": 2.53, "B2GP-PLYP-D3(BJ)": 2.58}], "agreement": {"margin": 0.05, "all methods": {"on_each_member's_sign": {"agree": 4, "disagree": 0}, "on_each_pair's_order": {"agree": 4, "disagree": 1, "too_close_to_tell": 1}}, "PBE0-D3(BJ) against ωB97M-V": {"on_each_member's_sign": {"agree": 4, "disagree": 0}, "on_each_pair's_order": {"agree": 5, "disagree": 1}, "mean_difference": 0.12, "mean_absolute_difference_as_percent_of_the_mean_size": 4.9, "mean_absolute_difference_in_changes_between_members_as_percent_of_their_mean_size": 36.4}, "r²SCAN-D4 against ωB97M-V": {"on_each_member's_sign": {"agree": 4, "disagree": 0}, "on_each_pair's_order": {"agree": 4, "disagree": 1, "too_close_to_tell": 1}, "mean_difference": 0.27, "mean_absolute_difference_as_percent_of_the_mean_size": 10.4, "mean_absolute_difference_in_changes_between_members_as_percent_of_their_mean_size": 66.7}, "B2GP-PLYP-D3(BJ) against ωB97M-V": {"on_each_member's_sign": {"agree": 4, "disagree": 0}, "on_each_pair's_order": {"agree": 6, "disagree": 0}, "mean_difference": 0.138, "mean_absolute_difference_as_percent_of_the_mean_size": 5.2, "mean_absolute_difference_in_changes_between_members_as_percent_of_their_mean_size": 24.4}}}, {"quantity": "the threshold at 0 K of dissociative ionisation, in eV", "methods_and_checks": ["A threshold is the least energy that an electron has to bring for the parts at rest, with no barrier or resonance calculated, and a negative one means that the step gives out energy. Single points in PySCF, in a triple-zeta basis with diffuse functions (quadruple zeta for CCSD(T)), on ωB97X-D3(BJ) structures, with a shared spin–orbit shift and, unless the value is vertical, zero-point energy. A member may never have been made. Each ion has the lowest form that any start reached. Other isomers weren't searched for, and may lie lower. The check that follows covers only the members that are marked as within it. On 16 measured thresholds of dissociative ionisation (of halomethanes, three hydrides and three carbonyls), ωB97M-V is off by a mean of 0.25 eV (2.1%), which passes the limit of 3% that was set beforehand, as do its trends."], "members": [{"member": "e⁻ + Ti(OiPr) → Ti⁺ + OiPr + 2 e⁻", "note": "The methods disagree on the spin of Ti(OiPr): the doublet is lower in ωB97M-V, by up to 0.08 eV. The relaxed Ti(OiPr) is taken as the quartet in every method. ωB97M-V is 0.61 eV from CCSD(T) for this value, so the main value is unsure.", "ωB97M-V": 10.47, "PBE0-D3(BJ)": 10.62, "r²SCAN-D4": 10.74, "B2GP-PLYP-D3(BJ)": 10.76, "CCSD(T)": 11.09}, {"member": "e⁻ + Ti(OiPr)2 → Ti(OiPr)⁺ + OiPr + 2 e⁻", "ωB97M-V": 10.88, "PBE0-D3(BJ)": 10.81, "r²SCAN-D4": 10.79, "B2GP-PLYP-D3(BJ)": 11.04}, {"member": "e⁻ + Ti(OiPr)3 → Ti(OiPr)2⁺ + OiPr + 2 e⁻", "ωB97M-V": 10.81, "PBE0-D3(BJ)": 10.7, "r²SCAN-D4": 10.72, "B2GP-PLYP-D3(BJ)": 10.89}, {"member": "e⁻ + Ti(OiPr)4 → Ti(OiPr)3⁺ + OiPr + 2 e⁻", "ωB97M-V": 10.47, "PBE0-D3(BJ)": 10.29, "r²SCAN-D4": 10.26, "B2GP-PLYP-D3(BJ)": 10.44}], "agreement": {"margin": 0.05, "all methods": {"on_each_member's_sign": {"agree": 4, "disagree": 0}, "on_each_pair's_order": {"agree": 3, "disagree": 0, "too_close_to_tell": 3}}, "PBE0-D3(BJ) against ωB97M-V": {"on_each_member's_sign": {"agree": 4, "disagree": 0}, "on_each_pair's_order": {"agree": 5, "disagree": 0, "too_close_to_tell": 1}, "mean_difference": -0.0525, "mean_absolute_difference_as_percent_of_the_mean_size": 1.2, "mean_absolute_difference_in_changes_between_members_as_percent_of_their_mean_size": 65.6}, "r²SCAN-D4 against ωB97M-V": {"on_each_member's_sign": {"agree": 4, "disagree": 0}, "on_each_pair's_order": {"agree": 3, "disagree": 0, "too_close_to_tell": 3}, "mean_difference": -0.03, "mean_absolute_difference_as_percent_of_the_mean_size": 1.5, "mean_absolute_difference_in_changes_between_members_as_percent_of_their_mean_size": 91.7}, "B2GP-PLYP-D3(BJ) against ωB97M-V": {"on_each_member's_sign": {"agree": 4, "disagree": 0}, "on_each_pair's_order": {"agree": 5, "disagree": 0, "too_close_to_tell": 1}, "mean_difference": 0.125, "mean_absolute_difference_as_percent_of_the_mean_size": 1.3, "mean_absolute_difference_in_changes_between_members_as_percent_of_their_mean_size": 66.2}}}, {"quantity": "the threshold at 0 K of dissociative attachment, with the electron on what remains, in eV", "methods_and_checks": ["A threshold is the least energy that an electron has to bring for the parts at rest, with no barrier or resonance calculated, and a negative one means that the step gives out energy. Single points in PySCF, in a triple-zeta basis with diffuse functions (quadruple zeta for CCSD(T)), on ωB97X-D3(BJ) structures, with a shared spin–orbit shift and, unless the value is vertical, zero-point energy. A member may never have been made. Each ion has the lowest form that any start reached. Other isomers weren't searched for, and may lie lower. Thresholds of attachment aren't checked against measurements."], "members": [{"member": "e⁻ + Ti(OiPr) → Ti⁻ + OiPr", "note": "The methods disagree on the spin of Ti(OiPr): the doublet is lower in ωB97M-V, by up to 0.08 eV. The relaxed Ti(OiPr) is taken as the quartet in every method.", "ωB97M-V": 3.82, "PBE0-D3(BJ)": 3.82, "r²SCAN-D4": 3.79, "B2GP-PLYP-D3(BJ)": 4.05, "CCSD(T)": 4.1}, {"member": "e⁻ + Ti(OiPr)2 → Ti(OiPr)⁻ + OiPr", "ωB97M-V": 4.17, "PBE0-D3(BJ)": 4.23, "r²SCAN-D4": 4.33, "B2GP-PLYP-D3(BJ)": 4.5}, {"member": "e⁻ + Ti(OiPr)3 → Ti(OiPr)2⁻ + OiPr", "note": "In the reference determinant of B2GP-PLYP-D3(BJ), Ti(OiPr)2⁻ is a mixture of spins (⟨S²⟩ is 1.04, against 0.75 for a pure doublet), which makes B2GP-PLYP-D3(BJ) less sure.", "ωB97M-V": 4.02, "PBE0-D3(BJ)": 4.15, "r²SCAN-D4": 4.31, "B2GP-PLYP-D3(BJ)": 4.33}, {"member": "e⁻ + Ti(OiPr)4 → Ti(OiPr)3⁻ + OiPr", "ωB97M-V": 3.87, "PBE0-D3(BJ)": 4.04, "r²SCAN-D4": 4.19, "B2GP-PLYP-D3(BJ)": 4.34}], "agreement": {"margin": 0.05, "all methods": {"on_each_member's_sign": {"agree": 4, "disagree": 0}, "on_each_pair's_order": {"agree": 3, "disagree": 0, "too_close_to_tell": 3}}, "PBE0-D3(BJ) against ωB97M-V": {"on_each_member's_sign": {"agree": 4, "disagree": 0}, "on_each_pair's_order": {"agree": 5, "disagree": 0, "too_close_to_tell": 1}, "mean_difference": 0.09, "mean_absolute_difference_as_percent_of_the_mean_size": 2.3, "mean_absolute_difference_in_changes_between_members_as_percent_of_their_mean_size": 48.3}, "r²SCAN-D4 against ωB97M-V": {"on_each_member's_sign": {"agree": 4, "disagree": 0}, "on_each_pair's_order": {"agree": 4, "disagree": 0, "too_close_to_tell": 2}, "mean_difference": 0.185, "mean_absolute_difference_as_percent_of_the_mean_size": 5.0, "mean_absolute_difference_in_changes_between_members_as_percent_of_their_mean_size": 98.3}, "B2GP-PLYP-D3(BJ) against ωB97M-V": {"on_each_member's_sign": {"agree": 4, "disagree": 0}, "on_each_pair's_order": {"agree": 4, "disagree": 0, "too_close_to_tell": 2}, "mean_difference": 0.335, "mean_absolute_difference_as_percent_of_the_mean_size": 8.4, "mean_absolute_difference_in_changes_between_members_as_percent_of_their_mean_size": 61.7}}}]}